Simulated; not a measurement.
{"reaction": "[Hf(OH)₄(H₂O)₂] + C₄H₇NO₄ ⇌ [Hf(C₄H₅NO₄)(OH)₂(H₂O)₃] + H₂O", "what": "Exchange of hydroxide, oxide or water for C₄H₇NO₄, to give Hf(IV) with 1 × iminodiacetate, at a net charge of 0", "ligand": {"name": "iminodiacetate", "as_a_neutral_molecule": "C₄H₇NO₄", "SMILES_without_its_movable_protons,_and_with_its_donors_numbered": "[NH:1](CC([O-:4])=[O:5])CC([O-:2])=[O:3]"}, "about": "An equilibrium in water at 25 °C and infinite dilution, of the sort that decides what wet etches, cleans and polishes dissolve and keep in solution. A complex here has one central atom, and is given in its lowest form found, with whatever number of bound waters that has. Ions and ligands are crossed to fill series, so many of these species would really precipitate, polymerise or react further, or form too slowly to be seen, and none of that is considered.", "series": ["Exchange of hydroxide, oxide or water for C₄H₇NO₄, to give M(IV) with 1 × iminodiacetate, at a net charge of 0", "Exchange of hydroxide, oxide or water for L, with a charge of 0, to give Hf(IV) with 1 × L, at a net charge of 0", "Exchange of hydroxide, oxide or water for C₄H₇NO₄, to give Hf(IV) with n × iminodiacetate, at a net charge of 0", "Exchange of hydroxide, oxide or water for C₄H₇NO₄, to give Hf(IV) with 1 × iminodiacetate, at a net charge of q"], "method": {"solvent": "There are two models of the water, both inside a continuum. The fuller one gives each solute 12 explicit outer waters, beyond any that are bound to its centre. The other has no outer waters. The continuum has no hydrogen bonds, and hydrates small or highly charged ions too weakly, so without outer waters a reaction that neutralises charge is often too favourable by many powers of ten.", "structures": "The learned potential OrbMol-v2, with a cheap continuum and corrections from DFT, searched the number of bound waters, the donors, the protons' places, the shape and the conformation. The lowest forms were then relaxed in B3LYP-D4 by PySCF, in C-PCM water with SMD's radii, with def2-SVP on H to F, def2-TZVP on heavier atoms (less the main groups' f functions), and diffuse functions on N, chalcogens and halogens. They were ranked by their free energy in ωB97M-V, the main method, less 8 kJ/mol for each bound water, which is our estimate of its gain from outer waters. The lowest was given outer waters, as were any close second and any likely form with one or two more bound waters, which may last only among outer ones. The lowest of those was then taken, by that method and the potential's vibrations, or by DFT's own where those were in doubt. It's used in every method. The model with no outer waters uses the form from which that cluster was begun, which needn't be its own lowest. Except under its clusters, a species is described below as it is with no outer waters.", "outer_waters": "The learned potential searched about 250 arrangements of the outer waters on that form, and B3LYP-D4 relaxed the whole of the likeliest cluster in which the solute keeps its protons and ligands. Its vibrations are from one-sided differences of DFT's forces, less the potential's estimate of their anharmonic error. A solute X has the chemical potential of X(H₂O)₁₂, less that of (H₂O)₁₂ at a twelfth of the liquid's concentration. One minimum so stands for the liquid's many arrangements. Bound waters may come off as it relaxes, which leaves more than 12 outer ones, and those further ones are subtracted at water's own chemical potential. The solute's conformation isn't searched again among the waters, so it may keep an inner hydrogen bond that they would really open. A free ligand, or an ion with only water's ligands, usually has the mean of two or three independent searches. Any CCSD(T) value with outer waters is ωB97M-V's, plus what CCSD(T) changes in the reaction without them, in which each proton is for this counted as H₃O⁺ less H₂O. There is none if a species has another form among the waters.", "free_energies": "All methods share the terms for nuclear motion: a rigid rotor with B3LYP-D4's unscaled harmonic vibrations, from differences of its forces, with Grimme's free-rotor entropy for modes under about 100 cm⁻¹. Small imaginary wavenumbers, which waters' nearly free turns often give, count as real. The terms include the spin's multiplicity and the symmetry number, which for a complex and its clusters is that of its donors on the nearest ideal polyhedron, halved if it's chiral and its ligand isn't. A linear complex has the whole molecule's, if that is larger. Other forms, conformers and orbital degeneracy aren't counted. Solutes are at 1 mol/L, and water is the pure liquid.", "stand_ins": "So it searched again, with a closed-shell element standing in for the centre, for the outer waters of [Hf(OH)₄(H₂O)₂], and for the outer waters of [Hf(C₄H₅NO₄)(OH)₂(H₂O)₃]. DFT relaxed both results with the real element, and the second was taken if it was clearly lower or a new form.", "energies": "Final energies are single points by PySCF, in the def2-TZVPD basis with density fitting, in SMD's continuum of water at 25 °C, with SMD18's radii for Br and I and at least 2 Å for each metal. Elements past Kr have def2's scalar-relativistic core potentials, and there is no other relativity, no spin–orbit coupling and no counterpoise correction. The second continuum is C-PCM, with 1.2 times the van der Waals radii (1.32 Å for H, and at least 2.4 Å for metals) and no surface tensions. The values in a vacuum are on the same structures. There most ions with two or more negative charges don't bind their last electrons, which only the basis holds in.", "water": "With outer waters, a water molecule's chemical potential is the step from (H₂O)₁₂ to (H₂O)₁₃, by the means of about 16 searches of each. Without them, it's that of one molecule in the continuum, at 55.34 mol/L.", "properties": "Charges, spins and Wiberg's bond orders are of ωB97M-V's orbitals in SMD, in intrinsic atomic orbitals that are built on the free atoms' Hartree–Fock orbitals. The frontier levels are that calculation's too, where the lowest empty one is often a diffuse state, and the dipole is about the centre of mass.", "tests": "Of 464 species that were searched again with twice the starts, 13 came out over 14 kJ/mol lower with outer waters, which is 2.5 powers of ten in a constant, and 13 as much higher. The largest fall was 25 kJ/mol. Of 925 searches of outer waters on ions that had several, 1 ended over 25 kJ/mol above their middle one, or the lower of two. Such a stray is left out, but wouldn't be noticed in a complex with a ligand, which nearly always has only one. In 189 reactions with no outer waters, ωB97M-V/def2-QZVPPD was 2.9 kJ/mol from the main method on average (4.2% of their free energies' mean size). In 189 reactions with no outer waters, ωB97M-V by Psi4 was 0.9 kJ/mol from the main method on average (1.3% of their free energies' mean size).", "runs": "The runs below include those on rival forms, whose warnings needn't apply to the forms that are used."}, "results": [{"model": "with 12 outer waters", "equation": "[Hf(OH)₄(H₂O)₂] + C₄H₇NO₄ ⇌ [Hf(C₄H₅NO₄)(OH)₂(H₂O)₃] + H₂O", "known_error": "We found too few measured constants of this sort to check it. As a rough guide, this is the check of our binding constants. Against 553 binding constants that were measured, or follow from measured constants, ωB97M-V's values with 12 outer waters were 2.5 powers of ten off on average (50% of their mean size), with a mean error of +1.8.", "scatter": "Independent searches of one solute's outer waters scatter by about 6 kJ/mol, which here is a standard deviation of about 1.3 in the value.", "log₁₀ K of exchange": {"ωB97M-V": 11.9, "PBE0-D3(BJ)": 9.0, "r²SCAN-D4": 9.8}, "agreement": "The 3 methods agree in sign, and span 2.9, or 24% of ωB97M-V's value. They share the structures and the model of the water, whose errors aren't in that spread."}, {"model": "with no outer waters", "equation": "[Hf(OH)₄(H₂O)₂] + C₄H₇NO₄ ⇌ [Hf(C₄H₅NO₄)(OH)₂(H₂O)₃] + H₂O", "known_error": "We found too few measured constants of this sort to check it. As a rough guide, this is the check of our binding constants. Against 553 binding constants that were measured, or follow from measured constants, ωB97M-V's values with no outer waters were 9.3 powers of ten off on average (185% of their mean size), with a mean error of +9.3.", "log₁₀ K of exchange": {"ωB97M-V": 11.9, "PBE0-D3(BJ)": 9.6, "r²SCAN-D4": 10.0, "LC-ωPBE-D3(BJ)": 10.9}, "agreement": "The 4 methods agree in sign, and span 2.3, or 19% of ωB97M-V's value. They share the structures and the model of the water, whose errors aren't in that spread.", "in_another_continuum": {"ωB97M-V in C-PCM": 13.7}}], "free_energy's_parts_kJ_per_mol": {"ωB97M-V energy in a vacuum": -230.9, "ωB97M-V SMD solvation": 124.4, "B3LYP-D4 nuclear motion, with spin and symmetry": 38.8, "total with no outer waters": -67.7, "ωB97M-V change to the model with outer waters": -0.4, "total with 12 outer waters": -68.1}, "species": [{"species": "[Hf(OH)₄(H₂O)₂]", "spin": "singlet", "coordination_number": 6, "shape": "distorted octahedral", "opposite_each_other": ["H₂O and OH", "H₂O and OH", "OH and OH"], "bonds_to_the_centre": [{"donor": "OH", "B3LYP-D4_lengths_Å": [2.021, 2.024, 2.038, 2.04], "ωB97M-V_bond_orders": [0.82, 0.81, 0.76, 0.76]}, {"donor": "H₂O", "B3LYP-D4_lengths_Å": [2.356, 2.368], "ωB97M-V_bond_orders": [0.29, 0.28]}], "ωB97M-V_charges_e": {"Hf": 1.69, "H₂O, on average": 0.17, "OH, on average": -0.51}, "most_positive_proton": {"on": "O", "ωB97M-V_charge_e": 0.435, "B3LYP-D4_bond_length_Å": 0.971}, "ωB97M-V_levels_eV": {"highest filled": -10.552, "lowest empty": 0.599}, "ωB97M-V_dipole_D": 15.72, "ωB97M-V_SMD_solvation_energy_kJ_per_mol": -217.2, "B3LYP-D4_zero_point_energy_kJ_per_mol": 253.5, "symmetry_number": 2, "searched": {"relaxations by the learned potential": 264, "constitutions ranked by DFT": 9, "forms that DFT began to relax": 6}, "other_forms": [{"form": "[Hf(OH)₄(H₂O)]", "spin": "singlet", "shape": "trigonal bipyramidal", "donors": {"OH": 4, "H₂O": 1}, "free_energy_above_it_with_no_outer_waters_kJ_per_mol": {"ωB97M-V": 10.7, "PBE0-D3(BJ)": 4.7, "r²SCAN-D4": 11.2, "LC-ωPBE-D3(BJ)": 7.1}}], "its_clusters_with_outer_waters": [{"hydrogen_bonds_given_to_the_outer_waters": 7, "hydrogen_bonds_taken_from_them": 5, "ωB97M-V_charge_on_them_e": 0.03, "B3LYP-D4_bonds_to_the_centre_Å": {"OH": [1.998, 2.036, 2.067, 2.097], "H₂O": [2.283, 2.369]}, "ωB97M-V_chemical_potential_less_that_with_no_outer_waters_kJ_per_mol": -18.2}, {"hydrogen_bonds_given_to_the_outer_waters": 8, "hydrogen_bonds_taken_from_them": 5, "ωB97M-V_charge_on_them_e": 0.0, "B3LYP-D4_bonds_to_the_centre_Å": {"OH": [2.013, 2.021, 2.071, 2.114], "H₂O": [2.293, 2.334]}, "ωB97M-V_chemical_potential_less_that_with_no_outer_waters_kJ_per_mol": -17.4}, {"hydrogen_bonds_given_to_the_outer_waters": 6, "hydrogen_bonds_taken_from_them": 4, "ωB97M-V_charge_on_them_e": 0.13, "B3LYP-D4_bonds_to_the_centre_Å": {"OH": [2.0, 2.057, 2.061, 2.087], "H₂O": [2.28, 2.326]}, "ωB97M-V_chemical_potential_less_that_with_no_outer_waters_kJ_per_mol": -18.5}]}, {"species": "C₄H₇NO₄", "spin": "singlet", "the_ligands'_movable_protons_are_on": {"amine N": 1, "carboxyl O": 1}, "most_positive_proton": {"on": "O", "ωB97M-V_charge_e": 0.438, "B3LYP-D4_bond_length_Å": 0.977}, "ωB97M-V_most_negative_donor's_charge_e": -0.74, "ωB97M-V_levels_eV": {"highest filled": -10.033, "lowest empty": 0.882}, "ωB97M-V_dipole_D": 14.89, "ωB97M-V_SMD_solvation_energy_kJ_per_mol": -180.3, "B3LYP-D4_zero_point_energy_kJ_per_mol": 326.2, "symmetry_number": 1, "searched": {"relaxations by the learned potential": 440, "constitutions ranked by DFT": 4, "forms that DFT began to relax": 13}, "its_clusters_with_outer_waters": [{"hydrogen_bonds_given_to_the_outer_waters": 3, "hydrogen_bonds_taken_from_them": 6, "ωB97M-V_charge_on_them_e": -0.02, "ωB97M-V_chemical_potential_less_that_with_no_outer_waters_kJ_per_mol": -15.5}, {"hydrogen_bonds_given_to_the_outer_waters": 3, "hydrogen_bonds_taken_from_them": 6, "ωB97M-V_charge_on_them_e": -0.07, "ωB97M-V_chemical_potential_less_that_with_no_outer_waters_kJ_per_mol": -14.1}, {"hydrogen_bonds_given_to_the_outer_waters": 3, "hydrogen_bonds_taken_from_them": 6, "ωB97M-V_charge_on_them_e": -0.05, "ωB97M-V_chemical_potential_less_that_with_no_outer_waters_kJ_per_mol": -10.0}]}, {"species": "[Hf(C₄H₅NO₄)(OH)₂(H₂O)₃]", "spin": "singlet", "coordination_number": 8, "shape": "dodecahedral", "bonds_to_the_centre": [{"donor": "carboxyl O of C₄H₅NO₄", "B3LYP-D4_lengths_Å": [2.177, 2.196], "ωB97M-V_bond_orders": [0.47, 0.45]}, {"donor": "amine N of C₄H₅NO₄", "B3LYP-D4_lengths_Å": [2.468], "ωB97M-V_bond_orders": [0.3]}, {"donor": "OH", "B3LYP-D4_lengths_Å": [2.045, 2.046], "ωB97M-V_bond_orders": [0.75, 0.78]}, {"donor": "H₂O", "B3LYP-D4_lengths_Å": [2.372, 2.382, 2.382], "ωB97M-V_bond_orders": [0.29, 0.29, 0.29]}], "ωB97M-V_charges_e": {"Hf": 1.68, "C₄H₅NO₄": -1.18, "H₂O, on average": 0.17, "OH, on average": -0.51}, "most_positive_proton": {"on": "O", "ωB97M-V_charge_e": 0.432, "B3LYP-D4_bond_length_Å": 0.971}, "ωB97M-V_levels_eV": {"highest filled": -10.002, "lowest empty": 0.603}, "ωB97M-V_dipole_D": 10.7, "ωB97M-V_SMD_solvation_energy_kJ_per_mol": -242.2, "B3LYP-D4_zero_point_energy_kJ_per_mol": 529.8, "symmetry_number": 0.5, "searched": {"relaxations by the learned potential": 264, "constitutions ranked by DFT": 32, "forms that DFT began to relax": 9}, "other_forms": [{"form": "[Hf(C₄H₅NO₄)(OH)₂(H₂O)₂]", "spin": "singlet", "shape": "pentagonal bipyramidal", "donors": {"amine N of C₄H₅NO₄": 1, "carboxyl O of C₄H₅NO₄": 2, "OH": 2, "H₂O": 2}, "free_energy_above_it_with_no_outer_waters_kJ_per_mol": {"ωB97M-V": -19.5, "PBE0-D3(BJ)": -27.6, "r²SCAN-D4": -19.7, "LC-ωPBE-D3(BJ)": -27.2}}, {"form": "[Hf(C₄H₅NO₄)(OH)₂(H₂O)]", "spin": "singlet", "shape": "octahedral", "donors": {"amine N of C₄H₅NO₄": 1, "carboxyl O of C₄H₅NO₄": 2, "OH": 2, "H₂O": 1}, "free_energy_above_it_with_no_outer_waters_kJ_per_mol": {"ωB97M-V": -11.2, "PBE0-D3(BJ)": -26.0, "r²SCAN-D4": -10.6, "LC-ωPBE-D3(BJ)": -24.4}}], "B3LYP-D4_harmonic_wavenumbers_cm⁻¹": "27 49 58 91 105 118 124 132 150 156 169 180 186 197 210 215 224 231 252 253 257 278 289 295 312 330 384 433 442 461 482 489 497 527 547 574 598 603 607 613 623 719 737 754 896 942 946 981 1024 1078 1141 1237 1273 1337 1343 1375 1391 1423 1433 1463 1561 1575 1583 1650 1660 3062 3066 3120 3124 3536 3743 3745 3748 3819 3823 3826 3832 3835", "B3LYP-D4_atoms_Å": "Hf 0.000 0.000 0.000; N -2.379 0.378 -0.539; C -2.471 0.831 -1.932; C -1.285 1.728 -2.266; O -0.254 1.585 -1.499; O -1.325 2.500 -3.230; C -3.013 1.291 0.424; C -2.231 1.370 1.728; O -1.007 0.972 1.667; O -2.757 1.836 2.745; H -2.808 -0.543 -0.453; H -2.407 -0.042 -2.598; H -3.416 1.352 -2.151; H -3.018 2.313 0.013; H -4.060 1.019 0.628; O 1.930 -0.030 -1.396; O -0.385 -1.487 -1.350; O 1.344 1.873 0.598; O 1.351 -0.888 1.253; O -1.289 -1.640 1.130; H 2.779 0.067 -0.934; H 1.901 0.699 -2.039; H 0.292 -1.618 -2.027; H 1.346 2.542 -0.106; H 2.278 1.685 0.784; H 2.280 -0.619 1.267; H -1.055 -2.534 0.832; H -1.176 -1.642 2.095", "forms_compared_with_outer_waters": {"about": "Each is from its own search, and as DFT left it. Their free energies are by ωB97M-V and the learned potential's vibrations, and are unsure by about 10 kJ/mol. ", "forms": [{"form": "[Hf(C₄H₅NO₄)(OH)₂(H₂O)₃]", "spin": "singlet", "shape": "square antiprismatic", "donors": {"amine N of C₄H₅NO₄": 1, "carboxyl O of C₄H₅NO₄": 2, "H₂O": 3, "OH": 2}, "free_energy_kJ_per_mol": 0}, {"form": "[Hf(C₄H₅NO₄)(OH)₂(H₂O)₂]", "spin": "singlet", "shape": "pentagonal bipyramidal", "donors": {"amine N of C₄H₅NO₄": 1, "carboxyl O of C₄H₅NO₄": 2, "OH": 2, "H₂O": 2}, "free_energy_kJ_per_mol": 9}]}, "its_clusters_with_outer_waters": [{"hydrogen_bonds_given_to_the_outer_waters": 8, "hydrogen_bonds_taken_from_them": 7, "ωB97M-V_charge_on_them_e": -0.04, "B3LYP-D4_bonds_to_the_centre_Å": {"carboxyl O of C₄H₅NO₄": [2.159, 2.189], "amine N of C₄H₅NO₄": [2.453], "OH": [2.073, 2.127], "H₂O": [2.296, 2.341, 2.371]}, "ωB97M-V_chemical_potential_less_that_with_no_outer_waters_kJ_per_mol": -40.7}], "the_first_cluster's_B3LYP-D4_atoms_Å": "Hf 0.000 0.000 0.000; N -2.273 0.857 -0.338; C -2.448 1.250 -1.742; C -1.135 1.788 -2.291; O -0.088 1.458 -1.631; O -1.102 2.473 -3.328; C -2.581 1.934 0.618; C -1.729 1.801 1.870; O -0.664 1.102 1.734; O -2.038 2.372 2.928; H -2.908 0.075 -0.140; H -2.701 0.358 -2.335; H -3.254 1.985 -1.886; H -2.324 2.910 0.175; H -3.650 1.963 0.881; O 1.844 -0.383 -1.441; O -0.696 -1.425 -1.336; O 1.516 1.729 0.435; O 1.359 -1.015 1.283; O -1.362 -1.396 1.213; H 2.445 -1.101 -1.132; H 2.403 0.412 -1.632; H -0.439 -1.279 -2.266; H 2.185 1.947 -0.254; H 1.969 1.651 1.303; H 0.910 -1.639 1.871; H -1.321 -2.370 1.048; H -1.336 -1.286 2.201; O -0.070 1.169 4.679; H 0.749 1.124 4.137; H -0.696 1.694 4.135; O -1.303 -1.192 3.908; H -0.825 -0.387 4.230; H -0.828 -1.941 4.299; O 1.555 3.071 -3.862; H 0.598 2.888 -3.684; H 1.615 4.033 -3.963; O -4.522 -1.163 0.055; H -3.978 -1.853 -0.403; H -4.468 -1.394 0.994; O 0.703 -3.746 -1.097; H 1.586 -3.497 -0.753; H 0.221 -2.877 -1.168; O 0.630 -1.117 -3.903; H 1.212 -0.823 -3.174; H 0.796 -2.085 -3.970; O 2.206 0.881 2.986; H 1.970 0.078 2.441; H 3.098 0.720 3.326; O 3.014 -2.473 -0.142; H 3.917 -2.578 0.190; H 2.499 -1.965 0.551; O 0.979 -3.898 -3.841; H 1.873 -4.199 -4.066; H 0.931 -3.948 -2.855; O 3.020 2.014 -1.830; H 3.962 2.185 -1.973; H 2.529 2.451 -2.578; O -2.905 -2.942 -1.262; H -2.108 -2.347 -1.335; H -2.625 -3.581 -0.582; O -1.247 -4.105 0.788; H -0.451 -4.171 0.207; H -1.071 -4.665 1.558"}], "run_times": ["a search by a learned potential (OrbMol-v2, with a cheap continuum), with single points by B3LYP-D4 in C-PCM water in PySCF, 2 runs (3 to 18 atoms): 18 to 164 s each on 8 vCPUs (AMD EPYC).", "relaxation of the likeliest forms by B3LYP-D4 in C-PCM water, in PySCF, 3 runs (16 to 18 atoms): 224 to 390 s each on 8 vCPUs (AMD EPYC, Intel Xeon).", "a search by a learned potential (OrbMol-v2, with a cheap continuum), with single points and forces by B3LYP-D4 in C-PCM water in PySCF (21 atoms): 214 s on 8 vCPUs (AMD EPYC).", "relaxation of the likeliest forms by B3LYP-D4 in C-PCM water, in PySCF (3 atoms): 17 s on 4 vCPUs (AMD EPYC).", "vibrations by B3LYP-D4 in C-PCM water, in PySCF, 2 runs (3 to 12 atoms): 5 to 464 s each on 4 vCPUs (AMD EPYC).", "def2-TZVPD single points in PySCF, in four functionals in SMD water, and in ωB97M-V also in C-PCM and a vacuum, 9 runs (3 to 22 atoms): 11 to 850 s each on 4 vCPUs (AMD EPYC).", "vibrations by B3LYP-D4 in C-PCM water, in PySCF, 5 runs (15 to 28 atoms): 174 to 1,350 s each on 16 vCPUs (AMD EPYC).", "a search for forms with more bound waters by a learned potential (OrbMol-v2, with a cheap continuum), with single points by B3LYP-D4 in C-PCM water in PySCF (21 atoms): 96 s on 8 vCPUs (AMD EPYC).", "a search of outer waters by a learned potential (OrbMol-v2, with a cheap continuum), 8 runs (51 to 64 atoms): 575 to 1,417 s each on 32 vCPUs (AMD EPYC, Intel Xeon).", "relaxation with outer waters by B3LYP-D4 in C-PCM water, in PySCF, 9 runs (51 to 52 atoms): 637 to 1,354 s each on 16 vCPUs (AMD EPYC, Intel Xeon).", "a search of outer waters by a learned potential (OrbMol-v2, with a cheap continuum), with a closed-shell stand-in for the centre, 5 runs (51 to 64 atoms): 645 to 2,169 s each on 32 vCPUs (AMD EPYC, Intel Xeon).", "vibrations with outer waters by B3LYP-D4 in C-PCM water, in PySCF, 16 runs (51 to 64 atoms): 1,195 to 4,638 s each on 32 vCPUs (AMD EPYC, Intel Xeon).", "def2-TZVPD single points in PySCF, in three functionals in SMD water, 6 runs (51 to 52 atoms): 759 to 1,152 s each on 16 vCPUs (AMD EPYC, Intel Xeon).", "a search by a learned potential (OrbMol-v2, with a cheap continuum), with single points by B3LYP-D4 in C-PCM water in PySCF (16 atoms): 232 s on 16 vCPUs (AMD EPYC).", "a search by a learned potential (OrbMol-v2, with a cheap continuum), with single points and forces by B3LYP-D4 in C-PCM water in PySCF, 2 runs (16 to 34 atoms): 139 to 1,138 s each on 16 vCPUs (AMD EPYC).", "relaxation of the likeliest forms by B3LYP-D4 in C-PCM water, in PySCF (28 atoms): 1,092 s on 16 vCPUs (AMD EPYC).", "def2-TZVPD single points in PySCF, in four functionals in SMD water, and in ωB97M-V also in C-PCM and a vacuum, 3 runs (25 to 28 atoms): 575 to 999 s each on 8 vCPUs (AMD EPYC).", "relaxation with outer waters by B3LYP-D4 in C-PCM water, in PySCF, 4 runs (61 to 64 atoms): 649 to 2,110 s each on 32 vCPUs (AMD EPYC).", "def2-TZVPD single points in PySCF, in three functionals in SMD water, 2 runs (61 to 64 atoms): 1,333 to 1,415 s each on 32 vCPUs (AMD EPYC, Intel Xeon)."]}